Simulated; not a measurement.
{"formula": "ZnTa2O6", "space_group": "Pbcn", "property": "surface energy and band edges", "of": {"face": "(0 0 1)", "termination": "2 O, with O at 0.13 Å beneath it as cut"}, "method": {"name": "r²SCAN on a slab, with HSE06 for the band edges that are marked so", "program": "dft", "known_error": "In our tests on ten faces, ionisation energies were on average 0.4 eV off in HSE06 and 0.8 in r²SCAN, and up to 1.1 and 1.7 too low (MgO), and seven faces' affinities 0.3 and 0.4 eV off on average, and up to 0.9 and 1.2; the surface energy is untested."}, "notes": ["The cut breaks 9.9 Ta–O (1.96 to 1.99 Å) and 5.0 Zn–O (2.12 Å) bonds per nm², for the two new faces together.", "The slab is bare and stoichiometric. A learned potential (PET-OMat) chose its cut and starting positions, from which r²SCAN relaxed it, with its middle held. A reconstruction may have been missed.", "The values leave out spin–orbit coupling.", "The remaining notes are on the crystal's structure and ground state.", "In a wide-gap oxide of Ti, V, Nb, Ta, Mo or W, the gap in r²SCAN is typically 0 to 15% below the measured edge of absorption, by our tests."], "caution": "Some of these results are doubtful; see the notes after them.", "structure": {"cell": {"a": 4.707, "b": 17.119, "c": 5.059}, "sites": [["Zn", "4c", 0, 0.1022, 0.25], ["Ta", "4c", 0, 0.444, 0.25], ["Ta", "4c", 0, 0.7802, 0.25], ["O", "8d", 0.2187, 0.4646, 0.5719], ["O", "8d", 0.2299, 0.1286, 0.5987], ["O", "8d", 0.239, 0.2106, 0.0738]], "relaxed_in": "r²SCAN", "starting_structure": "a measured one from the Crystallography Open Database", "slab": {"atoms": 144, "thickness_A": 20.2, "surface_cell": {"a": 4.71, "b": 17.12, "gamma": 90.0}}}, "values": {"surface_energy_J_per_m2": 1.29, "ionisation_energy_eV": 7.89, "electron_affinity_eV": 4.36, "ionisation_energy_hse06_eV": 8.75, "electron_affinity_hse06_eV": 4.05, "gap_at_face_eV": 3.53, "tensile_surface_stress_averaged_over_directions_N_per_m": -1.8, "outer_atoms_move_out_from_slab_middle_A": {"O": {"least": 0.2, "greatest": 0.63}}}, "ground_state": {"method": "r²SCAN", "program": "dft", "energy_above_hull_meV_per_atom": 0, "magnetic_order": "none"}, "notes_on_the_results": {"notes": ["Relaxing forms new Zn–O bonds of 1.82 Å in place of severed ones.", "It moves Zn atoms by up to 2.3 Å, so the values are of a face that has rearranged, and may no longer end as it was cut."]}, "run_times": {"this_property": ["The learned potential PET-OMat, first guess at the structure, which DFT may not use (36 atoms): 11 s on 4 vCPUs (AMD EPYC).", "The learned potential PET-OMat, screening and relaxations of candidate slabs, 4 runs: from 2.4 min (at most 128 atoms, 1 face) to 14 min (at most 128 atoms, 10 faces) on 16 vCPUs (AMD EPYC), summing to 33 min.", "r²SCAN relaxation in a fixed cell, 8 runs (cell with vacuum): from 17 s (36 atoms, 16 k-points, 8 steps) to 2.6 min (216 atoms, 3 k-points, 6 steps) on 16 vCPUs (AMD EPYC), summing to 10 min.", "r²SCAN single point, 11 runs (cell with vacuum): from 12 s (36 atoms, 20 k-points) to 76 s (216 atoms, 3 k-points) on 16 vCPUs (AMD EPYC), summing to 7.8 min.", "r²SCAN single point, 4 runs (36 atoms): from 14 s (9 k-points, cell with vacuum) to 22 s (50 k-points) on 4 vCPUs (AMD EPYC), summing to 75 s.", "r²SCAN single point with band energies, 4 runs (cell with vacuum): from 58 s (72 atoms, 20 k-points, bands at 38 k-points) to 3.0 min (216 atoms, 3 k-points, bands at 11 k-points) on 16 vCPUs (AMD EPYC), summing to 8.3 min.", "r²SCAN single point with band energies (36 atoms, 18 k-points, bands at 1 k-point): 13 s on 4 vCPUs (AMD EPYC).", "HSE06 single point with band energies (36 atoms, 18 k-points, bands at 5 k-points): 48 s on 16 vCPUs (AMD EPYC).", "HSE06 single point, 2 runs (144 atoms, 2 k-points, cell with vacuum): 62 min to 2.3 h each on 32 vCPUs (Intel Xeon).", "HSE06 single point, 2 runs (cell with vacuum): 3.1 min (36 atoms, 9 k-points) and 85 min (108 atoms, 3 k-points) on 16 vCPUs (AMD EPYC).", "Together these used 147 vCPU-hours.", "These runs were for 4 cuts of its faces together."]}}